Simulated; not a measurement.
{"formula": "USe2Cl", "space_group": "Cmcm", "property": "plasma frequency and Fermi velocity", "method": {"name": "r²SCAN+rVV10", "program": "The DFT code and BoltzTraP2 26.3.1", "known_error": "In our tests on 28 metals, its plasma frequencies missed the measured ones by 13% in the median and were mostly too high, most of all in the magnets Fe and FeSn, at 1.7 and 2.6 times the measured."}, "notes": ["BoltzTraP2 interpolated the bands from 258 irreducible k-points. The sums over the Fermi surface are at 300 K, without spin–orbit coupling. The plasma frequency is Drude's, unscreened. All electrons are taken to have one mean free path λ, which isn't calculated. Correlations that make electrons heavier are left out.", "In reality an actinide's 5f bands are much changed by spin–orbit coupling and by correlation, which are left out, so these figures are only a rough guide wherever those bands reach the Fermi level.", "These are the figures of the magnetic order that is given, and can change much with that order.", "The remaining notes are on the crystal's structure and ground state.", "A partly filled 5f shell has several states in r²SCAN, and a calculation can end in one that is up to 0.1 eV per atom above the lowest, with another gap and another ranking of the magnetic orders.", "The ground state's moments on uranium are the spins alone, without the orbital moments that spin–orbit coupling brings. The real moments on uranium, and their order, may be quite different, or they may vanish.", "r²SCAN puts the filled 5f levels of uranium too high and the empty ones too low, which can close a gap.", "r²SCAN+rVV10 can give a metal moments that are too large, or that the real one lacks, and can choose the wrong order."], "caution": "Some of these results are doubtful; see the notes after them.", "structure": {"cell": {"a": 3.834, "b": 12.4, "c": 8.538}, "sites": [["U", "4c", 0, 0.2456, 0.25], ["Se", "8f", 0, 0.1443, 0.5659], ["Cl", "4c", 0, 0.5903, 0.25]], "relaxed_in": "r²SCAN+rVV10", "starting_structure": "a calculated one from the Alexandria database"}, "values": {"plasma_frequency_eV": 1.82, "rms_fermi_velocity_1e5_m_per_s": 3.1, "resistivity_times_mean_free_path_1e-16_ohm_m2": 49.3, "lowest_plasma_frequency_eV": 0.07, "highest_plasma_frequency_eV": 2.53, "resistivity_times_mean_free_path_along_best_axis_1e-16_ohm_m2": 25.8, "resistivity_times_mean_free_path_along_worst_axis_1e-16_ohm_m2": null}, "ground_state": {"method": "r²SCAN+rVV10", "program": "dft", "energy_above_hull_meV_per_atom": 126, "magnetic_order": "antiferromagnetic", "kind_of_order_is_decided_in_this_method": false}, "notes_on_the_results": {"notes": ["The plasma frequency is 2.53 eV along c, 1.88 along a and 0.07 along b, with a root mean square of 1.82. On their own k-mesh, these sums have 0.33 states per eV and atom at the Fermi level.", "The resistivity times λ is 25.8 × 10⁻¹⁶ Ω m² along c, 45.2 along a and 36000 along b, with a harmonic mean of 49.3. A product of over 999 isn't given as a value, since it is only rough, and the k-mesh's noise can make it far too low.", "A plasma frequency under 0.2 eV may be mostly the k-mesh's noise.", "The remaining notes are on the crystal's structure and ground state.", "The magnetic order is undecided, since the lowest states are too close to rank with confidence."]}, "run_times": {"this_property": ["r²SCAN+rVV10 single point with band energies, 5 runs (16 atoms, 216 k-points, spin-polarised): from 19 s (bands at 44 k-points) to 63 s (bands at 320 k-points) on 16 vCPUs (AMD EPYC), summing to 3.6 min.", "BoltzTraP2, band interpolation and Boltzmann transport, 3 runs (16 atoms): from 3 s (12 bands, 105 irreducible k-points) to 5 s (12 bands, 258 irreducible k-points) on 4 vCPUs (AMD EPYC), summing to 12 s.", "Together these used 58 vCPU-minutes."]}}